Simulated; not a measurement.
{"formula": "CoAuSb6", "space_group": "C2/m", "property": "orbital make-up of the electronic states", "method": {"name": "r²SCAN+rVV10, with Löwdin's projections of the states", "program": "our DFT code", "known_error": "In our tests on 61 crystals, our DFT code and VASP agreed within 0.05 eV on a centre and 1 point on a share nine times in ten, but another choice of orbitals often changes a share by 10 to 60% of itself, and typically moves a centre by 0.1 eV, or by 0.3 for an early metal's d and 0.7 for a metal's p."}, "notes": ["Our DFT code projects the states on free atoms' orbitals, made orthogonal by Löwdin's method, and our own script averages over energy, so counts and shares are approximate.", "A shell's centre is the mean energy of the middle 80% of its filled states, over all its element's atoms, and its marks are the means around their 10% and 90% points. Its count includes its share of the bonds, so a formally empty shell has one too.", "Energies are from the Fermi level, and states are counted down to −12 eV, or −17 for Sb 5s and Sb 5p. A shell may have gaps between its marks, so its centre is a mean and needn't be a level. Weight in a distant band can pull a mark far out, and the centre too.", "Densities of states are of both spins, and are converged to about 5%, except beside narrow peaks and in dips. Those at the Fermi level are averaged over about 0.1 eV, so beside a steep edge they take in its tail.", "The rest of the states lies in shells that aren't named, such as most elements' outer s, or in no orbital, as between the atoms. Most metals' empty p shells aren't projected on, so their neighbours' counts and shares take in part of that weight.", "These states are calculated without spin–orbit coupling, which would split Au 5d and Sb 5p.", "The remaining notes are on the crystal's structure and ground state.", "r²SCAN puts the magnetic metals Cr, Fe and Co too low in energy beside many of their compounds, so one that has been made can seem unstable, most of all where that element is among its competing phases."], "caution": "The crystal's structure or ground state is in some doubt; see the notes after the results.", "values": {"filled_shells": {"Co 3d": {"electrons_per_atom": 8.0, "centre_eV": -2.12, "lower_mark_eV": -3.7, "upper_mark_eV": -1.0}, "Au 5d": {"electrons_per_atom": 9.5, "centre_eV": -5.72, "lower_mark_eV": -6.9, "upper_mark_eV": -4.2}, "Sb 5s": {"electrons_per_atom": 1.8, "centre_eV": -9.68, "lower_mark_eV": -12.1, "upper_mark_eV": -4.3}, "Sb 5p": {"electrons_per_atom": 3.3, "centre_eV": -3.63, "lower_mark_eV": -7.9, "upper_mark_eV": -1.3}}, "states_at_the_fermi_level_per_eV_per_atom": 0.53, "mean_states_per_eV_per_atom_in_ranges_from_the_fermi_level": {"−1.5 to 0 eV": 0.4, "−0.3 to 0 eV": 0.48, "0 to 0.3 eV": 0.54, "0 to 1.5 eV": 0.5}, "shares_at_the_fermi_level_percent": {"Sb 5p": 54, "Co 3d": 22, "Sb 5s": 13, "Au 5d": 6, "the rest": 5}, "states_at_the_fermi_level_per_eV_per_atom_of_its_element": {"Co 3d": 0.94, "Au 5d": 0.26, "Sb 5s": 0.089, "Sb 5p": 0.38}}, "structure": {"cell": {"a": 13.199, "b": 9.315, "c": 9.394, "beta": 134.43}, "sites": [["Co", "4e", 0.25, 0.25, 0], ["Au", "4f", 0.25, 0.25, 0.5], ["Sb", "4i", 0.143, 0, 0.2919], ["Sb", "4i", 0.1718, 0, 0.0126], ["Sb", "8j", 0.0156, 0.345, 0.8588], ["Sb", "8j", 0.1539, 0.1582, 0.6698]], "relaxed_in": "r²SCAN+rVV10", "starting_structure": "a calculated one from the Alexandria database"}, "ground_state": {"method": "r²SCAN+rVV10", "program": "our DFT code", "energy_above_hull_meV_per_atom": 77, "magnetic_order": "ferromagnetic", "kind_of_order_is_decided_in_this_method": false}, "notes_on_the_results": {"notes": ["Within 1.5 eV of the Fermi level the density of states, per eV and atom and averaged over about 0.1 eV, is highest (1.02) at the lower end of that range. Within 1.5 eV of the Fermi level it is lowest (0.068) at −0.80 eV.", "The remaining notes are on the crystal's structure and ground state.", "The magnetic order is undecided, since the lowest states are too close to rank with confidence. DFT often gives a metal weak moments that the real one lacks, so this one's may not be real."]}, "run_times": {"this_property": ["Our DFT code, r²SCAN+rVV10 single point with density of states (16 atoms, 6×6×6 k-mesh, 10×10×10 k-mesh for the density of states, spin-polarised): 11 min on 16 vCPUs (AMD EPYC)."]}}